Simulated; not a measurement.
{"formula": "C6H16Cl4N4Pt", "space_group": "P2_1/c", "property": "effective masses", "method": {"name": "r²SCAN+rVV10 without spin–orbit coupling or phonons, as the bare bands' conductivity masses, averaged over each edge's carriers at 300 K", "program": "The DFT code and BoltzTraP2 26.3.1"}, "notes": ["A carrier's mass is the harmonic mean over directions.", "The distance to the next band is the least at one k-point, among the states within 0.1 eV of the edge.", "A density-of-states mass gives the effective density of states at 300 K, and can lie under the conductivity mass where a band isn't parabolic.", "Spin–orbit coupling on its heavy atoms can change the masses markedly.", "The remaining notes are on the crystal's structure and ground state.", "In a crystal of molecules, the gap in r²SCAN+rVV10 was typically 35 to 45% narrower than by G₀W₀ in our tests."], "values": {"electron_mass_mₑ": 12, "electron_masses_by_direction_mₑ": {"along b": 9.0, "at 14° from c": 9.9, "at 14° from the normal to the bc plane": 28}, "electron_density_of_states_mass_mₑ": 7.4, "effective_density_of_conduction_states_at_300_K_per_cm3": 5.1e+20, "conduction_bottom_at": "Γ", "distance_to_the_next_conduction_band_eV": 0.0, "hole_mass_mₑ": 5.7, "hole_masses_by_direction_mₑ": {"along b": 4.4, "at 9° from c": 5.1, "at 9° from the normal to the bc plane": 9.4}, "hole_density_of_states_mass_mₑ": 4.7, "effective_density_of_valence_states_at_300_K_per_cm3": 2.5e+20, "valence_top_at": "Γ", "distance_to_the_next_valence_band_eV": 0.0}, "structure": {"cell": {"a": 6.275, "b": 11.597, "c": 9.162, "beta": 95.68}, "sites": [["N", "4e", 0.0368, 0.2157, 0.6127], ["N", "4e", 0.217, 0.1307, 0.0189], ["H", "4e", 0.047, 0.1371, 0.6606], ["H", "4e", 0.0935, 0.7357, 0.3745], ["H", "4e", 0.2787, 0.0776, 0.3825], ["H", "4e", 0.3615, 0.1076, 0.987], ["H", "4e", 0.4016, 0.1228, 0.6488], ["H", "4e", 0.4275, 0.1974, 0.3294], ["H", "4e", 0.4384, 0.5795, 0.0831], ["H", "4e", 0.4547, 0.7424, 0.9089], ["Pt", "2a", 0, 0, 0], ["C", "4e", 0.2094, 0.2369, 0.0657], ["C", "4e", 0.4045, 0.1884, 0.5635], ["C", "4e", 0.4174, 0.1321, 0.414], ["Cl", "4e", 0.1402, 0.5435, 0.2798], ["Cl", "4e", 0.2615, 0.6154, 0.6254]], "relaxed_in": "r²SCAN+rVV10", "starting_structure": "a measured one from the Crystallography Open Database"}, "ground_state": {"method": "r²SCAN+rVV10", "program": "dft", "energy_above_hull_meV_per_atom": 189, "magnetic_order": "none"}, "notes_on_the_results": {"on_the_method": {"known_error": "We have no test on crystals of molecules or on bands as narrow as its electrons' and holes', whose masses depend strongly on the functional, and whose real carriers often hop as small polarons."}}, "run_times": {"this_property": ["r²SCAN+rVV10 single point with band energies, 5 runs (62 atoms, 12 k-points): from 9 s (bands at 30 k-points) to 56 s (bands at 320 k-points) on 16 vCPUs, summing to 2.9 min.", "BoltzTraP2, band interpolation and Boltzmann transport (62 atoms, 4 bands, 235 irreducible k-points): 4 s on 4 vCPUs (AMD EPYC).", "Together these used 47 vCPU-minutes."]}}